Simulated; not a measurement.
{"fragment": "Ir(C2H4)2(acac)", "formula": "IrC9H15O2", "covered_by": "NH*, 9 in the cell, or 5.6 a nm²", "abbreviations": {"acac": "acetylacetonate, C5H7O2"}, "face": "Ir(111)", "about": "Part of a network of reactions for the thermal atomic layer deposition of Ir on itself. The slab was cut from the crystal at rev-vdW-DF2's lattice (a = 3.859 Å), and is 11.1 Å thick, with its lowest 67% of atoms held. In rev-vdW-DF2's tests of this slab with Cl, CO and an adatom, a finer k-mesh than the energies' moved an energy of adsorption by up to 0.02 eV (1.0%), a wider cell (where the site was the same) by 0.05 eV (2.3%), and more held layers by 0.06 eV (2.9%), where the percentages are of those energies' mean size.", "method": "Plane-wave PAW DFT in our DFT code. rev-vdW-DF2 made the structures and vibrations, from starts that learned potentials proposed, and r²SCAN+rVV10, optB88-vdW and RPBE are single points on those structures. optB88-vdW is close kin to rev-vdW-DF2, so their agreement shows little. RPBE has no dispersion, so it binds large fragments too weakly, to the slab and to each other. A star marks what is adsorbed. Energies are electronic, with no zero-point energy unless they say so. PET-MAD ran with D3 dispersion. The slab is Ir150, with its lowest 100 atoms held, in a cell of 1.61 nm² by 30 Å, with a dipole correction. Its k-mesh is 2×2 shifted for structures and 3×3 shifted for energies, which are extrapolated from a Gaussian smearing of 0.2 eV. Each energy had a search for lower electronic states. rev-vdW-DF2's also tested for a magnet, and the other methods have spin only where it found one. In a bond or a structure the slab's atoms are marked (s) and the layer's (l), and z is from the slab's highest atom under the layer alone. Atoms count as bonded within 1.22 times the sum of their covalent radii plus 0.1 Å, and hollows of different stacking aren't told apart. Wavenumbers are with the slab held still, so by the reduced mass the stretch of a bond to one of its atoms is too low, by up to about half where that atom is much the lighter. The layer is held still too, so the stretch of a heavy atom's bond to one of its light atoms can be several times too low. The layer's copies are spectators, and whatever the equation names is added to them. Every structure has that same count, which stay whole on the slab but are arranged anew, and its energy is taken against the layer alone, as its own search arranged it, which needn't be the lowest way. What is added can squeeze the spectators into the rest of a small cell, which can cost more than on a wide face at this coverage. Only a metal atom that is added, bare or in a complex, may bond to spectators, and not if one of its ligands is their like. Any other bond to one counts as another species, and so as another step. Whether such a layer would form, or last at a process's temperature, isn't tested here.", "the_layer_alone_in_rev-vdW-DF2": {"copies_by_their_bonds": {"N to 3 Ir": 9}}, "known_errors": ["Against 9 binding energies of H, O and small molecules on Ru, Rh and Ir, derived from measurements, the mean absolute error was 0.33 eV (29% of the mean size) in rev-vdW-DF2, 0.49 (43%) in r²SCAN+rVV10, 0.33 (29%) in optB88-vdW and 0.29 (25%) in RPBE. In rev-vdW-DF2, all of them were too strong. RPBE's error is mostly that of NH₃ and two alkanes, which it binds too weakly or not at all. In rev-vdW-DF2, 7 differences between them of over 0.2 eV (0.61 on average) were 25% off, and 100% had the right sign. So rev-vdW-DF2 missed our pass mark (0.2 eV and 25%, with differences under 50% off and 85% right in sign). Trends between faces are barely tested. No measured case had a halogen, a precursor or a large ligand, or was on Mo or a compound.", "In all 26 whole reactions that were checked against tabulated enthalpies (of metal halides, carbonyls and RuO₄), all four methods put the way from the gaseous precursor to the film too far uphill, by a mean 1.6 to 1.9 eV a molecule (47% to 57% of the mean size). Their spread doesn't show this error, and how it's shared among the steps is unknown.", "That check is of clean faces. Among spectators only two values were checked, water's binding among O on Ru and CO's barrier to burning among O on Rh (with 0.44 of a layer, against the measured 0.5), and the mean absolute error was 0.18 eV (20% of the mean size) in rev-vdW-DF2, 0.33 (37%) in r²SCAN+rVV10, 0.18 (21%) in optB88-vdW and 0.27 (30%) in RPBE. These are too few for a pass.", "A lower arrangement may exist. A fragment that is no step's reactant has seldom had such a start.", "Of 161 random states and tops on covered faces, a search twice as long from another seed found one lower by over 0.1 eV for 29 (18%), by 1.12 eV at most, and only a higher one for 25. It found one for 1 of the 2 that had none.", "In 14 random cases with no spin in the narrower cells, VASP's r²SCAN+rVV10 gave the saddles' heights over their two ends within 0.008 eV of this program's on average (1.0% of their mean size), and 0.04 eV at worst."], "search": "The learned potential PET-MAD relaxed 56 starts, and then 64 changes to the lowest. The starts brought the free molecule down onto the layer or into a hole in it, or took its poses from the clean face, so a lower form may lie behind a barrier. Another learned potential relaxed the lowest again. DFT relaxed 5 of the proposed structures. The given state is from one that was taken from the path of a step.", "reaction": "Ir(C2H4)2(acac)(g) → Ir(C2H4)2(acac)*", "its_energy_eV": {"covered": {"rev-vdW-DF2": -1.36, "r²SCAN+rVV10": -2.04, "optB88-vdW": -1.41, "RPBE": 1.86, "range": "3.90 eV, 234% of their mean size (0.68 eV without RPBE)", "signs": "differ, but only by RPBE's"}, "clean": {"rev-vdW-DF2": -2.49, "r²SCAN+rVV10": -3.06, "optB88-vdW": -2.48, "RPBE": 0.33}}, "rise_from_the_clean_face_eV": {"rev-vdW-DF2": 1.13, "r²SCAN+rVV10": 1.02, "optB88-vdW": 1.07, "RPBE": 1.53, "range": "0.51 eV, 43% of their mean size (0.11 eV without RPBE)", "signs": "agree"}, "entrance": "PET-MAD pressed the molecule through the layer onto the slab and lifted it off in several ways, and DFT relaxed only the highest point of the lowest one or two, with the height of its centre held and springs that keep its bonds from stretching far, which can raise it. A point whose layer then moved by over 0.8 Å is passed over, so the easiest way in may be lower. It lay 3.1 Å from the slab, and at -0.63 eV against the free molecule in rev-vdW-DF2. So no clear barrier over the gas was seen, but the potential may hide one further in.", "in_rev-vdW-DF2": {"bonded": "Ir to 2 Ir; C to 1 Ir (×2); O to 1 Ir", "bonded_on_the_clean_face": "Ir to 3 Ir; C to 1 Ir (×2); O to 1 Ir", "bonds_to_the_slab_Å": {"Ir1–Ir(s)": [2.78, 2.84], "C18–Ir(s)": [2.21], "O19–Ir(s)": [2.06], "C20–Ir(s)": [2.21]}, "own_bonds_Å": {"Ir1–C2": 2.14, "Ir1–C5": 2.14, "C2–C5": 1.42, "Ir1–C8": 2.16, "Ir1–C11": 2.12, "C8–C11": 1.41, "C14–C18": 1.52, "Ir1–O19": 2.19, "C18–O19": 1.44, "C18–C20": 1.5, "C20–C22": 1.44, "C22–C23": 1.51, "Ir1–O27": 2.23, "C22–O27": 1.27}, "bader_charge_e": -0.35, "bader_charges_e": {"Ir1": 0.7, "C2": -0.1, "C5": -0.07, "C8": -0.09, "C11": -0.1, "C14": 0.03, "C18": 0.38, "O19": -0.96, "C20": -0.1, "C22": 0.79, "C23": 0.01, "O27": -1.1}, "work_function_eV": {"the_layer_alone": 3.59, "with_it": 3.43}, "wavenumbers_cm-1": "66 70 96 101 109 131 139 150 162 173 180 188 191 222 251 258 273 301 304 396 398 416 431 454 504 515 522 553 603 666 728 768 772 788 818 850 886 921 926 933 945 950 993 1001 1007 1012 1016 1048 1147 1161 1177 1187 1194 1227 1329 1332 1362 1401 1405 1412 1417 1421 1429 1463 1478 1482 2889 2934 2976 2980 2980 2984 2994 3005 3015 3033 3050 3054 3072 3086 3145", "to_the_nearest_spectators_Å": ["H6–H(l) 1.92", "O27–H(l) 2.12", "H25–H(l) 2.28"], "structure_Å": "Ir1 0.00 0.00 2.33; C2 -0.21 -0.98 4.22; H3 0.46 -0.58 4.98; H4 -1.26 -0.99 4.51; C5 0.27 -1.91 3.26; H6 -0.44 -2.59 2.78; H7 1.29 -2.28 3.27; C8 2.08 0.16 2.91; H9 2.28 -0.52 3.74; H10 2.78 0.09 2.08; C11 1.40 1.37 3.14; H12 1.59 2.21 2.47; H13 1.06 1.63 4.15; C14 -3.95 -1.29 2.99; H15 -5.02 -1.04 3.02; H16 -3.84 -2.37 2.82; H17 -3.50 -1.03 3.97; C18 -3.26 -0.51 1.87; O19 -1.90 -0.94 1.77; C20 -3.39 0.98 1.97; H21 -4.44 1.26 2.12; C22 -2.55 1.81 2.79; C23 -3.14 3.08 3.35; H24 -3.28 2.95 4.44; H25 -4.11 3.31 2.88; H26 -2.45 3.92 3.20; O27 -1.35 1.57 3.15; Ir(s) 1.10 -0.82 -0.16; Ir(s) -0.20 1.45 -0.03; Ir(s) -4.20 -0.87 -0.09; Ir(s) -1.56 -0.82 -0.27; Ir(s) -3.00 1.54 -0.13; H(l) -1.67 -3.89 2.11; H(l) -0.31 3.10 2.11; H(l) -4.21 5.46 2.15"}, "doubts": ["Some of these results are doubtful; see the notes after them."], "notes_on_the_results": {"doubts": ["On PET-MAD 23 of 112 starts of Ir(C2H4)2(acac)* on the clean face broke up, so it may split as it lands. Its state is only the lowest that stayed whole."]}, "run_times": ["a search for a fragment's layers with the learned potential PET-MAD (200 atoms): 5,851 s on 16 vCPUs (AMD EPYC).", "anneals by molecular dynamics, and relaxations with a learned potential, and not DFT (168 atoms): 184 s on one shared H100.", "relaxations with a learned potential, and not DFT, 2 runs (168 to 195 atoms): 2 s each on one shared H100.", "rev-vdW-DF2 relaxation of a slab in our DFT code, 10 runs (168 to 195 atoms): 183 to 4,117 s each on 16 vCPUs (AMD EPYC, Intel Xeon).", "a run of our DFT code that needed more memory, 5 runs (168 to 195 atoms): 270 to 754 s each on 16 vCPUs (AMD EPYC, Intel Xeon).", "rev-vdW-DF2 single point on a slab in our DFT code, with a search for lower electronic states, 5 runs (168 to 195 atoms): 937 to 1,258 s each on 32 vCPUs (AMD EPYC).", "a search for a fragment's poses with the learned potential PET-MAD (177 atoms): 3,212 s on 16 vCPUs (AMD EPYC).", "a search for a fragment's poses among spectators with the learned potential PET-MAD (195 atoms): 2,622 s on 16 vCPUs (Intel Xeon).", "r²SCAN+rVV10 single point on a slab in our DFT code, with a search for lower electronic states, 4 runs (168 to 195 atoms): 834 to 2,112 s each on 16 vCPUs (AMD EPYC, Intel Xeon).", "optB88-vdW single point on a slab in our DFT code, with a search for lower electronic states, 4 runs (168 to 195 atoms): 285 to 468 s each on 16 vCPUs (AMD EPYC, Intel Xeon).", "RPBE single point on a slab in our DFT code, with a search for lower electronic states, 4 runs (168 to 195 atoms): 168 to 1,108 s each on 16 vCPUs (AMD EPYC, Intel Xeon).", "rev-vdW-DF2 single point on a slab in our DFT code, with a search for lower electronic states, 2 runs (168 atoms): 155 to 190 s each on 16 vCPUs (AMD EPYC, Intel Xeon).", "rev-vdW-DF2 force constants of an adsorbate by finite differences in our DFT code, 5 runs (195 atoms): 1,649 to 5,346 s each on 16 vCPUs (AMD EPYC, Intel Xeon).", "rev-vdW-DF2 relaxation with a molecule's height held in our DFT code, with the learned potential PET-MAD choosing the steps, 2 runs (195 atoms): 1,386 to 2,380 s each on 16 vCPUs (AMD EPYC, Intel Xeon)."]}